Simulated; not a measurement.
{"formula": "LaCuOSe", "space_group": "P4/nmm", "property": "an insulator's quasiparticle gap, as photoemission measures it", "method": {"name": "G₀W₀, starting from the crystal as relaxed in r²SCAN", "program": "dft", "settings": {"start": "PBE"}, "as_run": ["G₀W₀ from PBE, by the DFT code, on the structure that r²SCAN relaxed in the DFT code, with the screening's full dependence on frequency and without spin–orbit coupling or phonons. G₀W₀'s gap includes the effect of the self-energy's off-diagonal terms."], "by_quantity": ["band gap, least direct gap: G₀W₀ from PBE"], "in_general": "One step of many-body perturbation theory corrects a starting functional's band edges for screened exchange and correlation. Excitons, phonons and spin–orbit coupling, which usually lower absorption edges, are left out. Started from r²SCAN it averaged 0.1 eV above 24 simple solids' measured gaps, and started from HSE06 0.3, scattering by 0.2. Those tests extrapolated the basis, where this calculation takes the DFT code's correction for it, and their errors needn't hold where compact d or f levels form a band edge. None of these tests had the self-energy's off-diagonal terms. The DFT code calculates the quasiparticle levels. Our own scripts extrapolate them in k-points, apply the DFT code's correction for the incomplete basis and the effect of its off-diagonal terms, interpolate the corrections onto the crystal's denser bands, and for heavy atoms may estimate spin–orbit coupling from its effect in r²SCAN.", "caveats": ["One step of GW depends on its start. From PBE it usually leaves gaps too narrow, most with shallow filled d levels, or where it more than doubles PBE's gap."]}, "caution": "Some of these results are doubtful; see the notes after them.", "values": {"band_gap_by_G₀W₀_from_PBE_in_eV": 2.73, "least_direct_gap_by_G₀W₀_from_PBE_in_eV": 2.73, "excess_of_the_least_direct_gap_over_the_band_gap_by_G₀W₀_from_PBE_in_eV": 0}, "structure": {"origin_choice": 2, "cell": {"a": 4.057, "c": 8.815}, "sites": [["La", "2c", 0.25, 0.25, 0.3596], ["Cu", "2a", 0.75, 0.25, 0], ["O", "2b", 0.75, 0.25, 0.5], ["Se", "2c", 0.25, 0.25, 0.8331]], "relaxed_in": "r²SCAN", "starting_structure": "a measured one from the Crystallography Open Database"}, "notes_on_the_results": {"notes": ["G₀W₀ from PBE, by the DFT code, on the structure that r²SCAN relaxed in the DFT code, with the screening's full dependence on frequency and without spin–orbit coupling or phonons. G₀W₀'s gap includes the effect of the self-energy's off-diagonal terms.", "Band gap by G₀W₀: 2.73 eV, direct, at Γ.", "In PBE, G₀W₀'s two edge states lie 1.56 eV apart. That is 0.06 eV more than PBE's gap, so they aren't both PBE's own band edges. With bare exact exchange in place of PBE's exchange and correlation they would lie 10.9 eV apart, so screening and the bands' mixing together take back 8.2 eV. The quasiparticles' weights Z are 0.73 at the top and 0.79 at the bottom.", "Convergence: 50 k-points, with the screening and the empty bands cut off at 100 eV, give an unconverged 2.39 eV between the two states that form the edges once the basis is corrected, but before the bands mix. Extrapolating the mesh, from 16 and 50 points, changes that by +0.01 eV. The DFT code's own correction for the incomplete basis, taken from two further runs on that finer mesh, one without it and one with it and with the program's own choice of bands and screening cutoff, changes it by +0.41 eV. The self-energy's off-diagonal terms, which let the bands mix, are from one more run on that mesh, with more bands, and change the gap by −0.07 eV. The numerical error is about ±0.25 eV, mostly from the basis. That error's share from the basis isn't measured for this crystal, but is taken as 40% of the correction, and at least 0.25 eV. That of the mixing is taken as 1% of the gap.", "PBE can mix the empty f levels of La with the d levels, which the off-diagonal terms can undo. The weights Z, the gaps between the same states and any remark on the bands' order are for the states before they mix. The compact d and f levels of Cu and La converge very slowly with the basis in GW, so where they form a band edge, the gap rests on the DFT code's correction for that basis, and may be off by a few tenths of an eV. Spin–orbit coupling narrows r²SCAN's gap by 0.05 eV.", "The self-energy's off-diagonal terms, which G₀W₀ usually leaves out, are included here. They change its band gap by −0.07 eV, and that figure may be off by an amount that isn't measured for this crystal."], "on_the_method": {"caveats": ["PBE can mix the empty f levels of La with the d levels, which the off-diagonal terms can undo. The weights Z, the gaps between the same states and any remark on the bands' order are for the states before they mix. The compact d and f levels of Cu and La converge very slowly with the basis in GW, so where they form a band edge, the gap rests on the DFT code's correction for that basis, and may be off by a few tenths of an eV.", "The self-energy's off-diagonal terms, which G₀W₀ usually leaves out, are included here. They change its band gap by −0.07 eV, and that figure may be off by an amount that isn't measured for this crystal.", "The numerical error is about ±0.25 eV, mostly from the basis. That error's share from the basis isn't measured for this crystal, but is taken as 40% of the correction, and at least 0.25 eV. That of the mixing is taken as 1% of the gap."], "uncertainty_of_the_calculation": {"band gap": "0.25 eV"}}}, "run_times": {"this_calculation": ["G₀W₀@PBE quasiparticle energies with their ground state, 2 runs (8 atoms, 381 bands, 100 eV screening cutoff): 69 s (16 k-points) and 10 min (50 k-points) on 4 vCPUs.", "G₀W₀@PBE quasiparticle energies without the basis correction, with their ground state (8 atoms, 50 k-points, 381 bands, 100 eV screening cutoff): 50 s on 4 vCPUs (Intel Xeon).", "G₀W₀@PBE quasiparticle energies with the basis correction, with their ground state (8 atoms, 50 k-points, 283 bands, 100 eV screening cutoff): 45 s on 4 vCPUs (Intel Xeon).", "G₀W₀@PBE quasiparticle energies with the basis correction and off-diagonal terms, with their ground state (8 atoms, 50 k-points, 342 bands, 100 eV screening cutoff): 3.3 min on 4 vCPUs (Intel Xeon).", "r²SCAN single point with band energies (8 atoms, 64 k-points, bands at 12 k-points): 5 s on 4 vCPUs (AMD EPYC).", "r²SCAN+SOC single point with band energies (8 atoms, 64 k-points, with a search for the band edges over many further k-points): 10 s on 16 vCPUs (AMD EPYC).", "Together these used 67 vCPU-minutes."]}}